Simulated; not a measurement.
{"formula": "Cu6VWSe8", "space_group": "F-43m", "property": "refractive index and optical absorption", "method": {"name": "r²SCAN by independent particles, moved to HSE06's gap, without excitons, local fields, phonons or spin–orbit coupling", "program": "dft", "known_error": "We have no test on magnets, and in our tests on 54 other crystals with direct gaps over 1.2 eV, it missed the refractive index measured below the gap by 3% on average."}, "notes": ["HSE06 can open a false gap in a magnetic chalcogenide, pnictide or intermetallic compound of V, Cr, Fe, Co or Ni that is really a metal, or make a real gap far too wide: in one of our tests three times the measured one.", "The onsets share the error of HSE06's gap. In our tests on 44 magnetic insulators of 3d metals, HSE06 missed the measured gap, mostly an edge of absorption, by 0.7 eV on average, and was usually too wide.", "The remaining notes are on the crystal's structure and ground state.", "r²SCAN can choose the wrong magnetic order, or give one to a crystal that really has none."], "caution": "Some of these results are doubtful; see the notes after them.", "values": {"refractive_index_at_long_wavelengths": 2.87, "electronic_permittivity": 8.23, "refractive_index_at_589_nm": 2.58, "abbe_number": null, "onset_of_direct_absorption_at_1_per_μm_eV": 1.39, "onset_above_band_gap_eV": 0.13, "onset_of_direct_absorption_at_10_per_μm_eV": 1.4, "direct_absorption_at_589_nm_per_μm": 1.1, "efficiency_of_an_ideal_solar_cell_0.5_μm_thick_by_direct_absorption_percent": 27.1}, "structure": {"cell": {"a": 11.235}, "sites": [["Cu", "24f", 0.2509, 0, 0], ["V", "4a", 0, 0, 0], ["W", "4b", 0.5, 0.5, 0.5], ["Se", "16e", 0.1226, 0.1226, 0.1226], ["Se", "16e", 0.623, 0.623, 0.623]], "relaxed_in": "r²SCAN", "starting_structure": "a calculated one, made by putting other elements into a structure from the Materials Project or the Crystallography Open Database and relaxing it with the learned potential PET-OMat"}, "ground_state": {"method": "r²SCAN", "program": "dft", "energy_above_hull_meV_per_atom": 25, "magnetic_order": "ferromagnetic", "kind_of_order_is_decided_in_this_method": false}, "notes_on_the_results": {"notes": ["Every transition is moved up by 1.22 eV, which makes the least direct gap 1.39 eV, as in HSE06. The band gap in HSE06 is 1.26 eV, and without phonons nothing is absorbed between the two. The calculated cell is nearly 8 copies of a smaller one, whose bands it folds together, so the least direct gap here may be an indirect gap of that smaller cell.", "The transition across r²SCAN's least direct gap, at W in this cell's folded zone, is weak: its Kane energy 2|p|²/m is 0.09 eV, as a mean over polarisations. The first transition at that point whose mean Kane energy is 1 eV or more lies 2.40 eV higher. But absorption is strong just above that gap, so the transition across the least direct gap doesn't describe the edge.", "The polarisations' onsets lie close together: their spread, from where one reaches 1 per μm to where all do, is 0.02 eV.", "Up to 8 eV, the mean ε₂, smoothed by 0.1 eV, has peaks of 5.9 at 1.6 eV, 6.5 at 3.2 eV, 9.9 at 4.4 eV and 7.3 at 7.1 eV.", "Light of 589 nm lies above the direct gap, so the index there is the real part of a complex one, which we haven't tested and which can change fast with the wavelength. The mean index rises by 0.5273 from 656 to 486 nm, for an Abbe number of 3.0, which doesn't count, since the crystal absorbs at or near those wavelengths.", "Sunlight (AM1.5G) offers 37.3 mA/cm² above the band gap of 1.26 eV, of which a film 500 nm thick on a mirror, with no reflection at its front, absorbs 30.8 by direct transitions. With only the radiative loss of a perfect absorber with that gap, a film's efficiency would be 27.1%. That is as uncertain as the absorption near the edge.", "The shift exceeds the gap that it corrects, so the strength of the absorption near the edge is uncertain. Where that absorption is strong, the index is uncertain too, even at long wavelengths. In a magnet one shift for all transitions is crude, and those within an ion's own shell, which colour many such crystals, are missing. Its magnetic order, with its orbitals, has less symmetry than the given structure, and so adds to any difference between polarisations. Domains, or warmth, would average that part out. If p, d or f levels of W form a band edge, spin–orbit coupling mixes them, which can brighten a weak or forbidden transition, though not one that parity forbids.", "The order of its spins splits polarisations that the given structure makes alike, so the spread of the onsets is unsure, and the birefringence may owe something to that order.", "The remaining notes are on the crystal's structure and ground state.", "A distortion to a lower symmetry strains the crystal by up to 0.9% and shifts atoms by up to 0.03 Å, which is averaged out in the structure that is given.", "The ground state's band edges weren't searched for again with spin–orbit coupling, so its gap with that may be too wide.", "Calculated moments can open a gap as narrow as this crystal's in one that is really a metal, as r²SCAN's do in TaSe₂, though a real gap may also be wider."]}, "run_times": {"this_property": ["HSE06 single point with band energies (16 atoms, 3×3×3 k-mesh, bands at 6 k-points, spin-polarised): 2.3 min on 16 vCPUs (AMD EPYC).", "r²SCAN single point with independent-particle optics (16 atoms, 5×5×5 k-mesh, 212 bands, k·p interpolation between the k-points, spin-polarised): 4.3 min on 4 vCPUs (AMD EPYC).", "r²SCAN single point with independent-particle optics (16 atoms, 5×5×5 k-mesh, 1 k-point for the optics, 30 empty bands, spin-polarised): 79 s on 16 vCPUs (AMD EPYC).", "Together these used 75 vCPU-minutes."]}}